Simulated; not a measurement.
{"formula": "CsTlNiF6", "space_group": "Imma", "property": "magnetic ordering temperature, exchange couplings and magnons", "method": {"name": "r²SCAN+U (U = 2.4 eV on Ni) fit to collinear orders' energies, with a classical Monte Carlo", "program": "The DFT code and UppASD 6.0.2", "known_error": "On oxides and fluorides with a U it was mostly too low, and came within a quarter of the measured ordering temperature for 7 of 9 in our first test but only 1 of 11 in a second, where it gave 0.1 to 2 times the measured one, and it was far too high for a ferromagnetic iodide."}, "notes": ["The couplings are from the energies of collinear orders, with the relaxed crystal held. 13 runs were made, in cells of up to 36 atoms. The k-meshes have 18 to 27 points.", "The magnons are from linear spin-wave theory without anisotropy.", "The Curie–Weiss temperature is much rougher than an ordering temperature, and can have the wrong sign where couplings compete.", "A coupling's neighbours are the number of such pairs that an atom of its first site has, on average.", "With the same couplings, quantum spins S would have mean-field and Curie–Weiss temperatures (S + 1)/S times as large as these classical ones.", "With a U the couplings and magnons may still be too strong. Classical spins order too low, which can hide that in the temperature.", "The values leave out spin–orbit coupling.", "The remaining notes are on the crystal's structure and ground state.", "In our tests on five chlorides and bromides, the gap in r²SCAN with a U was up to 1.5 eV too narrow. We have tested no fluoride, whose gap may be several eV too narrow.", "r²SCAN+U can choose the wrong magnetic order, or give one to a crystal that really has none."], "values": {"neel_temperature_K": 30, "mean_field_temperature_K": 84, "curie_weiss_temperature_K": -84, "model_keeps_the_order": true, "magnon_bandwidth_meV": 22, "fastest_magnon_speed_km_per_s": 12, "slowest_magnon_speed_km_per_s": 3.6, "mean_spins_with_what_they_induce_μB": {"Ni": 2.0}, "chief_couplings": [{"pair": "Ni–Ni", "distance_Å": 3.78, "neighbours": 2, "spins": "opposed", "J_meV": -10.0}, {"pair": "Ni–Ni", "distance_Å": 6.62, "neighbours": 4, "spins": "opposed", "J_meV": -0.4}, {"pair": "Ni–Ni", "distance_Å": 7.55, "neighbours": 2, "spins": "parallel", "J_meV": -0.05}, {"pair": "Ni–Ni", "distance_Å": 7.62, "neighbours": 4, "spins": "parallel", "J_meV": 0.05}, {"pair": "Ni–Ni", "distance_Å": 7.62, "neighbours": 4, "spins": "parallel", "J_meV": -0.03}]}, "structure": {"cell": {"a": 7.554, "b": 7.913, "c": 10.618}, "sites": [["Cs", "4e", 0, 0.25, 0.5864], ["Tl", "4a", 0, 0, 0], ["Ni", "4c", 0.25, 0.25, 0.25], ["F", "4e", 0, 0.25, 0.2955], ["F", "4e", 0, 0.25, 0.9039], ["F", "16j", 0.2185, 0.0681, 0.1189]], "relaxed_in": "r²SCAN+U (U = 2.4 eV on Ni)", "starting_structure": "a calculated one from the Alexandria database"}, "ground_state": {"method": "r²SCAN+U", "program": "dft", "energy_above_hull_meV_per_atom": 5, "magnetic_order": "antiferromagnetic"}, "notes_on_the_results": {"notes": ["They are fitted to E = −Σ J e·e over pairs of unit vectors, so a positive J favours parallel spins. There are 5 couplings, out to 7.6 Å, which take in those of longer bonds. The fit misses the energies by 0.02 meV per spin, where those energies span 22 meV per spin.", "All of one atom's couplings add up to: Ni +21.6 meV. In such a sum each counts as positive where it favours this order. In the model, parallel spins lie 22 meV per spin above this order, with the structure held.", "In the model this order is stable against every small turn, so no spiral, canting or other order lies lower."]}, "run_times": {"this_property": ["r²SCAN+U single point, 2 runs (18 atoms, 3×3×3 k-mesh, spin-polarised): 35 to 37 s each on 4 vCPUs (Intel Xeon).", "r²SCAN+U single point, 11 runs (36 atoms, spin-polarised): from 14 s to 31 s (both of those: 18 k-points) on 16 vCPUs (Intel Xeon), summing to 4.8 min.", "UppASD, classical Heisenberg Monte Carlo temperature scan with the model's ground state and spin waves (2 spins and 16 couplings per cell, supercells of some thousands of spins): 24 s on 16 vCPUs (AMD EPYC).", "Together these used 87 vCPU-minutes."]}}